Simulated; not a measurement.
{"material": "amorphous C₈₈H₁₂ at 3.004 g/cm³", "family": "covalent amorphous films", "design": {"base": "C", "second": "H", "second_percent": 12, "third": null, "third_percent": 0, "fourth": null, "fourth_percent": 0, "packing": 93}, "nominal_atomic_percent": {"C": 88.0, "H": 12.0}, "method": "Learned potentials (NEPs) cooled 6 melts of about 108 atoms (starting temperature 4000 K) at 35 to 140 K/ps, at the design's density. Of several coolings of each, the amorphous one of lowest energy was annealed by the learned potential PET-MAD. The amorphous ones were 5 from NEP89. r²SCAN+rVV10 then relaxed each glass's atoms at 0 K. Springs hindered gas molecules from forming while it was hot, and where there is Si they also hinder any O from bonding to C or H. The density is an input. So fast a quench leaves far more dangling bonds than a real film has, and the composition may really crystallise or unmix. VASP then calculated the cells in r²SCAN+rVV10 at one k-point, without spin. A cell counts as relaxed if no force is over 0.15 eV/Å. A learned potential proposes how the ions follow a strain or a field, and directions in which it slides are pinned. That can leave one cell's modulus a fifth too high. The moduli are Voigt's averages, an upper bound. Neighbours are counted within 0.4 Å of the sum of their covalent radii but not across four-membered rings, and their means are over the atoms other than hydrogen. The mean bond length averages each kind of bond's median, and leaves out bonds to hydrogen. The formation energy is from the elements' crystals and molecules, whose runs had their own cutoff and k-meshes, with no correction. The electrons' responses are plain r²SCAN's. The spectrum is of independent electrons on a finer mesh, with the empty bands raised by HSE06's shift. The index is at 633 nm, from ε∞ in a finite field, with that spectrum's dispersion. A defect's absorption can pull a cell's index below √ε∞.", "check_against_measurements": {"summary": "Against measurements on deposited films, at their measured densities, this method's mean error, and its root-mean-square error in a change, were: Young's modulus 15% high and 31% (9 cases, and 4 with no value); index 31% high and 76% (10 cases, and 7 with no value); dielectric constant κ 4% low and 23% (13 cases, and 1 with no value). Over amorphous materials of all sorts, they were 1% high and 2% for 50 bond lengths, and 1% high and 13% for 53 coordination numbers. The index did no better than predicting no change. No formation energy or thermal conductivity was compared.", "properties": {"Young's modulus": {"bar": "missed, with an error in a change of 31%, against a bar of 22% and 143% for predicting no change", "least_change_taken_as_resolved": "37%"}, "dielectric constant κ": {"bar": "missed, with an error in a change of 23%, against a bar of 15% and 40% for predicting no change", "least_change_taken_as_resolved": "27%"}, "mean bond length": {"bar": "missed, with an error in a change of 2.7% among films, against a bar of 2% and 22% for predicting no change", "least_change_taken_as_resolved": "4%"}, "mean coordination number": {"bar": "missed, with an error in a change of 13% (15% among films), against a bar of 10% and 69% for predicting no change", "least_change_taken_as_resolved": "17%"}}, "failed": {"refractive index": "an error in a change of 76%, against a bar of 3.5% and 18% for predicting no change"}}, "caution": "Some of these results are doubtful; see the notes after them.", "density_g_per_cm3": {"mean": 3.004, "standard_error": 0.0, "cells": 5}, "youngs_modulus_gpa": {"mean": 668.191, "standard_error": 12.366, "cells": 5}, "mean_coordination": {"mean": 3.706, "standard_error": 0.022, "cells": 5}, "mean_bond_length_angstrom": {"mean": 1.513, "standard_error": 0.004, "cells": 5}, "formation_energy_ev_per_atom": {"mean": 0.512, "standard_error": 0.023, "cells": 5}, "pressure_gpa": {"mean": 16.136, "standard_error": 2.057, "cells": 5}, "reuss_lower_bound_on_youngs_modulus_gpa": 652.061, "neighbours": {"C": {"C": {"number": 3.572, "median_distance_angstrom": 1.513}, "H": {"number": 0.134, "median_distance_angstrom": 1.076}}, "H": {"C": {"number": 1.0, "median_distance_angstrom": 1.076}}}, "notes_on_the_results": {"remarks": ["1 of the 6 melts ended with crystallites or stacked layers, and is left out.", "Cell 1 gave no response to a field. Its ε∞ was very uneven or far too large, as a level in the gap can make it, and is left out.", "Cell 2 gave no response to a field. The electrons didn't reach self-consistency.", "Cell 3 gave no response to a field. Its gap in r²SCAN is under 0.25 eV, which is too narrow for a finite field.", "Cell 4 gave no response to a field. Its gap in r²SCAN is under 0.25 eV, which is too narrow for a finite field.", "HSE06's highest filled and lowest empty levels at Γ, which may be a defect's, lie 0.33, 0.49, 0.55, 0.30 eV apart in the cells. It puts the six levels on each side of the gap 0.70 eV further apart, on average, than r²SCAN does."]}, "run_times": ["melt and quenches on learned NEPs in LAMMPS, and an anneal on PET-MAD-S 1.6, 6 runs (105 to 112 atoms): 6,331 to 8,435 s each on 4 vCPUs (AMD EPYC).", "r²SCAN+rVV10 relaxation in VASP, 5 runs (105 to 112 atoms): 239 to 781 s each on 16 vCPUs (AMD EPYC, Intel Xeon).", "r²SCAN response to a field in VASP (112 atoms): 1,168 s on 16 vCPUs (AMD EPYC).", "r²SCAN+rVV10 force constants in VASP (112 atoms): 645 s on 16 vCPUs (AMD EPYC).", "r²SCAN+rVV10 elastic constants in VASP, 5 runs (105 to 112 atoms): 457 to 1,356 s each on 16 vCPUs (AMD EPYC, Intel Xeon).", "HSE06 levels in VASP, 4 runs (106 to 112 atoms): 57 to 549 s each on 16 vCPUs (AMD EPYC, Intel Xeon).", "r²SCAN optical spectrum in VASP, 4 runs (106 to 112 atoms): 209 to 590 s each on 16 vCPUs (AMD EPYC).", "r²SCAN response to a field in VASP, with no result, 3 runs: 56 to 3,474 s each on 16 vCPUs (AMD EPYC)."]}